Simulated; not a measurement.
{"formula": "Cr2Ni6Ir", "space_group": "Fmmm", "property": "Bader charges", "method": {"name": "r²SCAN, with Bader's analysis of the density", "program": "our DFT code", "known_error": "In our tests on over 100 crystals, our DFT code's and VASP's mean charges of an element differed by 0.01 e in the median, and by about 0.3 e at most, in perchlorates, where our DFT code's match a calculation with all the electrons."}, "notes": ["Sites are numbered by element in the order of the structure's list, and are given only where an element's atoms differ by 0.05 e or more.", "A Bader charge is not an oxidation state: in a salt it's usually smaller, and in an alloy it also counts how the atoms share the space.", "Our own script averages the atoms' charges, and gives any maximum of the density on a bond between two like atoms of a non-metal or metalloid to those atoms.", "Electrons between the atoms, as in an electride, count as an atom's unless the density has a maximum there.", "The values leave out spin–orbit coupling.", "The remaining notes are on the crystal's structure and ground state.", "r²SCAN puts the magnetic metals Cr, Fe and Co too low in energy beside many of their compounds, so one that has been made can seem unstable, most of all where that element is among its competing phases.", "r²SCAN can give a metal moments that are too large, or that the real one lacks, and can choose the wrong order."], "values": {"mean_charges_e": {"Cr": 0.82, "Ni": -0.14, "Ir": -0.82}, "charges_of_unlike_sites_e": {"Ni1": -0.05, "Ni2": -0.18}, "mean_basin_volumes_Å3": {"Cr": 9.7, "Ni": 11.1, "Ir": 16.6}}, "structure": {"cell": {"a": 3.616, "b": 10.531, "c": 10.796}, "sites": [["Cr", "8i", 0, 0, 0.3358], ["Ni", "8h", 0, 0.3298, 0], ["Ni", "16m", 0, 0.1688, 0.1682], ["Ir", "4a", 0, 0, 0]], "relaxed_in": "r²SCAN", "starting_structure": "a calculated one from the Alexandria database"}, "ground_state": {"method": "r²SCAN", "program": "our DFT code", "energy_above_hull_meV_per_atom": 71, "magnetic_order": "antiferromagnetic"}, "run_times": {"this_property": ["Our DFT code, r²SCAN single point with Bader charges (18 atoms, 640 k-points, spin-polarised): 2.7 min on 16 vCPUs (AMD EPYC)."]}}